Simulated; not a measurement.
{"film": "amorphous TiSi₂O₆", "guest": "Au", "charge": "+1", "method": "Plane-wave PAW DFT in our DFT code, at Γ, in fixed periodic cells with one added atom of the guest. Many starts were proposed by a learned potential, and r²SCAN found every structure here, with a cutoff of 330 eV, coarse grids and a held total spin. Energies are single points at those structures, with a free spin and the program's search for lower electronic states, in r²SCAN, r²SCAN+rVV10 and PBEsol at 570 eV, and in HSE06 and DD-PBE0 at 510 eV. (The cutoffs are smooth, and the program's warnings quote their upper ends, 10% higher.) Another method may prefer another site, spin or path than r²SCAN's. DD-PBE0 is PBE0 with 1/ε∞ of exact exchange, here 0.37. A full shell with a wide gap was tested for a magnetic state only in r²SCAN. There is no spin–orbit coupling, and no thermal or zero-point term. A cell's highest filled and lowest empty Kohn–Sham levels are given where they lie at the guest, shifted for its images, which can put them outside the gap.", "cells": "The film is modelled by 5 periodic cells, with no surface, which were chosen from 8 for a low energy and a wide gap. They were quenched from the melt, with springs to keep hot anions from pairing: 3 by the learned potential NEP89, under 1 GPa, at a median of about 10 K/ps and 2 by the learned potential PET-MAD-S 1.6 at a median of about 300 K/ps. The learned potential PET-MAD-S 1.6 then annealed each briefly and kept whichever of 210 or more local disturbances lowered it, and r²SCAN+rVV10 relaxed it to zero stress. This record uses 2 of them.", "check_against_measurements": "This film and charge haven't been checked. In the method's main check, which it missed, singly charged ions' barriers in SiO₂ and As₂Se₃ were about a quarter too low. Six looser comparisons were from 56% too low to 31% too high, and four disputed or doubtful measurements were missed by factors of 2 to 9.", "known_errors": "Cells' barriers scatter by a median 21% of their mean. A missed chain leaves a barrier too high, and a missed site too low. Searched twice as hard from another seed, 11 barriers under 2.8 eV moved by a mean of 7% (37% at worst). Higher ones are usually too high: 11 moved by a mean of 12% (39% at worst), mostly downwards. The RPA, at r²SCAN's structures, differed from 113 full shells' barriers by a mean of 4%, and VASP's r²SCAN from 14 barriers by 1%. In cells four times as large, 9 barriers at charge +1 moved by a mean of 1.4%, and 3 other saddles weren't found again. Real films have rarer and deeper traps, and other defects, than a few small cells do.", "film_alone": {"atoms_in_a_cell": {"O": 72, "Si": 24, "Ti": 12}, "density_g_per_cm3": 2.47, "r²SCAN_permittivity_at_Γ_as_a_median_of_three_cells": {"static": 5.7, "optical": 2.7}, "gap_at_Γ_eV": {"r²SCAN": 3.78, "r²SCAN+rVV10": 3.78, "PBEsol": 3.38, "HSE06": 5.08, "DD-PBE0": 7.1}}, "definitions": "A cell's barrier is the highest top on the lowest chain of hops found that takes the guest from its lowest site to a site at least 10 Å away, and counts from the lowest site. The search, in r²SCAN, pulled the guest from the low sites in many directions, ran elastic bands between some of them, converged the saddles that mattered, and relaxed to both sides of each. The other methods were run only at the first site and r²SCAN's one or two highest tops, so they can miss their own highest. It's that atom's own barrier, with no field and no other defect. The charge is the whole cell's, and the barrier has no correction for its images. The film's strain energy is that of its atoms as they stand, with the guest taken away, over the untouched film. Its lasting change compares the last site with the first, each emptied and relaxed. Two of the film's atoms count as bonded up to 0.33 Å over their covalent radii's sum, unless both are Si, Ge, B or P and they share two or more N, O or C neighbours. A bond is listed as broken or made only if their distance also changes by over 0.5 Å, and a metal's contacts with metals, Si or Ge aren't listed.", "this_charge's_mean_energy_over_the_stablest_at_mid-gap_eV": {"r²SCAN": 0.0, "HSE06": 0.0}, "mean_barrier_eV": {"r²SCAN": 1.22, "r²SCAN+rVV10": 1.23, "PBEsol": 1.24, "HSE06": 1.16, "DD-PBE0": 1.14}, "methods_spread_percent_of_r²SCAN's": 8, "methods_agree_on_the_cells'_order": true, "rates": {"about": "log₁₀ of the rate a second of such a move, from each method's mean barrier, with an assumed prefactor of 10¹³ a second, no field, and the film and the charge unchanged. An error of 0.2 eV is 1.5 powers of ten at 400 °C.", "100 °C": {"r²SCAN": -3.5, "r²SCAN+rVV10": -3.6, "PBEsol": -3.7, "HSE06": -2.7, "DD-PBE0": -2.4, "r²SCAN's_slowest_and_fastest_cells": [-5.7, -1.1]}, "400 °C": {"r²SCAN": 3.9, "r²SCAN+rVV10": 3.8, "PBEsol": 3.7, "HSE06": 4.3, "DD-PBE0": 4.5, "r²SCAN's_slowest_and_fastest_cells": [2.6, 5.2]}}, "by_cell": {"cell 1": {"search": "394 pulls and 17 bands met 105 sites and 35 converged saddles, in 9,348 force calls, of which the last 3,920 gained little or nothing.", "barrier_eV": {"r²SCAN": 1.39, "r²SCAN+rVV10": 1.39, "PBEsol": 1.3, "HSE06": 1.34, "DD-PBE0": 1.34}, "r²SCAN": {"lowest_site": {"film's_bonds_changed": {"made": {"Ti–O": 1}}, "neighbours_Å": "O 1.98, O 2.03", "guest's_Bader_charge_e": 0.54, "cell's_moment_μB": 0, "highest_filled_level": {"over_the_film's_valence_edge_eV": -0.32, "share_on_the_guest": 0.68}, "film's_strain_energy_eV": 0.5, "atoms_within_3.6_Å_of_the_guest_xyz": "O 1.48 1.12 -0.69; O -1.48 -1.18 0.72; Ti -1.45 -0.74 2.59; O -0.97 2.90 -0.07; Si -1.96 -2.33 -0.38; O 1.51 -2.63 0.66; O 0.47 2.45 2.00; Ti 3.08 0.95 0.20; O -2.48 -1.54 -1.66; O -0.28 2.20 -2.57; O 0.18 -0.71 3.32; O -0.66 -3.26 -0.71; O 3.30 -0.76 0.56"}, "highest_top": {"distance_from_the_lowest_site_Å": 7.2, "film's_bonds_changed_since_then": {"broken": {"Ti–O": 1}}, "neighbours_Å": "O 2.01, O 2.24, O 2.44", "guest's_Bader_charge_e": 0.54, "cell's_moment_μB": 0, "highest_filled_level": {"over_the_film's_valence_edge_eV": 0.59, "share_on_the_guest": 0.62}, "film's_strain_energy_eV": 1.06, "atoms_within_3.6_Å_of_the_guest_xyz": "O 0.24 1.99 -0.10; O -0.95 -1.23 1.61; O -0.68 -2.20 -0.82; Si -0.68 -2.61 0.77; Si -1.71 -1.41 -1.88; O -0.99 -0.23 -2.75; Si 1.69 2.31 -0.74; O -2.36 1.77 0.50; O 2.73 1.10 -0.58; Ti -1.00 2.58 1.46; O -2.90 -0.74 -1.01; O -0.03 1.65 2.69; O 0.70 -3.26 1.26"}, "hops": [{"top_eV": 1.27, "neighbours_at_the_top_Å": "O 2.08, O 2.40, O 2.62", "next_site_eV": 0.88, "neighbours_there_Å": "O 1.99, O 2.09", "guest_moves_Å": 2.7, "film's_largest_move_Å": 0.4, "lesser_sites_passed": 1}, {"top_eV": 1.26, "neighbours_at_the_top_Å": "O 2.10, O 2.48, O 2.60", "next_site_eV": 0.93, "neighbours_there_Å": "O 2.13, O 2.18, Ti 2.61", "guest_moves_Å": 1.6, "film's_largest_move_Å": 0.4}, {"top_eV": 1.3, "neighbours_at_the_top_Å": "O 2.16, O 2.19, Ti 2.88", "next_site_eV": 0.73, "neighbours_there_Å": "O 1.98, O 2.01", "guest_moves_Å": 2.0, "film's_largest_move_Å": 0.7, "lesser_sites_passed": 1}, {"top_eV": 1.35, "neighbours_at_the_top_Å": "O 2.03, O 2.35, O 2.48", "next_site_eV": 1.11, "neighbours_there_Å": "O 1.99, O 2.16, O 2.59", "guest_moves_Å": 1.6, "film's_largest_move_Å": 0.3}, {"top_eV": 1.39, "neighbours_at_the_top_Å": "O 2.01, O 2.24, O 2.44", "next_site_eV": 0.87, "neighbours_there_Å": "O 1.97, O 1.97", "guest_moves_Å": 1.1, "film's_largest_move_Å": 0.7}, {"top_eV": 1.3, "neighbours_at_the_top_Å": "O 2.06, O 2.19, O 2.52", "next_site_eV": 1.13, "neighbours_there_Å": "O 2.24, O 2.27", "guest_moves_Å": 2.8, "film's_largest_move_Å": 0.6, "lesser_sites_passed": 1}], "film's_bonds_changed_at_the_end": {"broken": {"Ti–O": 1}}, "lasting_change_in_the_film_eV": 0.04}}, "cell 2": {"search": "142 pulls and 28 bands met 64 sites and 11 converged saddles, in 4,484 force calls, of which the last 3,726 gained little or nothing.", "barrier_eV": {"r²SCAN": 1.05, "r²SCAN+rVV10": 1.06, "PBEsol": 1.17, "HSE06": 0.98, "DD-PBE0": 0.93}, "r²SCAN": {"lowest_site": {"film's_bonds_changed": {"made": {"Ti–O": 1}}, "neighbours_Å": "O 1.99, O 2.02", "guest's_Bader_charge_e": 0.54, "cell's_moment_μB": 0, "highest_filled_level": {"over_the_film's_valence_edge_eV": -0.07, "share_on_the_guest": 0.68}, "film's_strain_energy_eV": 0.7, "atoms_within_3.6_Å_of_the_guest_xyz": "O -1.39 -1.03 0.99; O 1.46 1.04 -0.94; Si 2.19 -0.06 -1.98; O -0.70 1.08 2.83; Ti -1.44 -0.57 2.77; O 1.14 -0.91 -2.86; O 0.85 2.78 1.41; Si -0.61 2.55 2.15; O -1.72 2.77 0.97; Ti 1.37 3.04 -0.77; O -0.80 -2.50 -2.23; O 3.09 -1.12 -1.19"}, "highest_top": {"distance_from_the_lowest_site_Å": 2.2, "film's_bonds_changed_since_then": "none", "neighbours_Å": "O 2.10", "guest's_Bader_charge_e": 0.64, "cell's_moment_μB": 0, "highest_filled_level": {"over_the_film's_valence_edge_eV": -0.31, "share_on_the_guest": 0.66}, "lowest_empty_level": {"over_the_film's_valence_edge_eV": 2.51, "share_on_the_guest": 0.52}, "film's_strain_energy_eV": 0.48, "atoms_within_3.6_Å_of_the_guest_xyz": "O -1.77 0.88 0.71; O 0.37 1.06 -2.55; O 2.45 0.99 -1.13; O -1.46 -0.70 -2.49; O 1.54 -2.61 0.40; Si 1.49 2.06 -1.90; Ti -1.82 1.42 2.47; O -1.18 -0.06 3.27; O -2.60 -1.65 1.62; O 0.90 3.23 -0.93; Si -0.35 -0.04 -3.48"}, "hops": [{"top_eV": 1.05, "neighbours_at_the_top_Å": "O 2.10", "next_site_eV": 0.22, "neighbours_there_Å": "O 2.07, O 2.11", "guest_moves_Å": 3.9, "film's_largest_move_Å": 0.4, "lesser_sites_passed": 2}, {"top_eV": 0.66, "top_is": "the highest point of a pull or a band, as no saddle converged", "neighbours_at_the_top_Å": "O 2.10, O 2.34", "next_site_eV": 0.22, "neighbours_there_Å": "O 2.03, O 2.09", "guest_moves_Å": 2.0, "film's_largest_move_Å": 0.6}, {"top_eV": 0.77, "neighbours_at_the_top_Å": "O 2.22, O 2.33, O 2.52", "next_site_eV": 0.19, "neighbours_there_Å": "O 2.10, O 2.10", "guest_moves_Å": 2.7, "film's_largest_move_Å": 0.4, "lesser_sites_passed": 1}, {"top_eV": 1.01, "neighbours_at_the_top_Å": "O 2.15, O 2.40", "next_site_eV": 0.24, "neighbours_there_Å": "O 1.96, O 2.05", "guest_moves_Å": 3.5, "film's_largest_move_Å": 0.4, "lesser_sites_passed": 2}, {"top_eV": 0.69, "neighbours_at_the_top_Å": "O 2.01, O 2.29, O 2.49", "next_site_eV": 0.29, "neighbours_there_Å": "O 2.00, O 2.10", "guest_moves_Å": 1.3, "film's_largest_move_Å": 0.4}, {"top_eV": 0.84, "neighbours_at_the_top_Å": "O 2.22, O 2.28, O 2.47", "next_site_eV": 0.71, "neighbours_there_Å": "O 2.02, O 2.16, O 2.56", "guest_moves_Å": 1.3, "film's_largest_move_Å": 0.4}], "film's_bonds_changed_at_the_end": {"broken": {"Ti–O": 1}}, "lasting_change_in_the_film_eV": 0.0}}}, "run_times": ["further relaxations at one charge, in r²SCAN at the searches' cutoff, in our DFT code, 2 runs (109 atoms): 72 to 79 s each on one H100.", "a stretch of the search for hops, in r²SCAN at the searches' cutoff, in our DFT code, 2 runs (109 atoms): 734 to 1,327 s each on one H100.", "bands that could complete a lower chain, in r²SCAN at the searches' cutoff, in our DFT code (109 atoms): 72 s on one H100.", "single points in r²SCAN, with the search for lower states, in our DFT code, 7 runs (108 to 109 atoms): 117 to 749 s each on 8 vCPUs (AMD EPYC 9755).", "single points in r²SCAN, then r²SCAN+rVV10, then PBEsol, with the search for lower states, in our DFT code, 6 runs (109 atoms): 158 to 241 s each on 8 vCPUs (AMD EPYC 9755).", "single points in HSE06, then DD-PBE0, with the search for lower states, in our DFT code, 6 runs (109 atoms): 17 to 30 s each on one H100.", "relaxations of the film with the guest taken out, in r²SCAN at the searches' cutoff, in our DFT code, 2 runs (108 atoms): 185 to 330 s each on 4 vCPUs (AMD EPYC 9755)."]}